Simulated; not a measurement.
{"formula": "ZnPo", "space_group": "F-43m", "property": "Pockels effect", "method": {"name": "r²SCAN perturbation theory for χ⁽²⁾, the Raman tensors and the Born charges, and r²SCAN+rVV10 finite displacements for the vibrations at Γ, in a clamped cell at 0 K and at low optical frequency", "program": "The DFT code, with our own scripts for combining those by Veithen, Gonze and Ghosez's formula", "known_error": "The error of these figures isn't known, since our tests against measurement counted no such run."}, "notes": ["A direction in square brackets is a lattice vector's.", "The remaining notes are on the crystal's structure and ground state.", "Nearly all the compounds of Po from which the hull is built are copies of like elements' compounds, so a missing competing phase is likelier than usual.", "Without spin–orbit coupling, the gap in r²SCAN+rVV10 of a compound of Pb, Bi or Po can be far wider than the real one, as it is in PbTe and Bi₂Te₃.", "With spin–orbit coupling a gap in r²SCAN+rVV10 is usually too narrow, so it needn't be nearer the real one than the gap without."], "caution": "Some of these results are doubtful; see the notes after them.", "structure": {"cell": {"a": 6.288}, "sites": [["Zn", "4a", 0, 0, 0], ["Po", "4c", 0.25, 0.25, 0.25]], "relaxed_in": "r²SCAN+rVV10", "starting_structure": "a measured one from the Crystallography Open Database"}, "values": {"largest_r_pm_per_V": null, "largest_n3r_pm_per_V": null, "largest_n3r_over_the_permittivity_along_the_field_pm_per_V": null}, "ground_state": {"method": "r²SCAN+rVV10", "program": "dft", "energy_above_hull_meV_per_atom": 0, "magnetic_order": "none"}, "notes_on_the_results": {"notes": ["This run failed a check, so its figures are only in these notes, as calculated, and aren't given as values. In r²SCAN+rVV10 the gap is only 0.17 eV, under our limit of 0.3 eV, below which a response of third order may be far off. In r²SCAN+rVV10 the least direct gap is only 0.17 eV, under our limit of 0.7 eV, below which a response of third order depends strongly on the gap, and may not be converged. In r²SCAN+rVV10 the least direct gap is only 0.17 eV, under our limit of 0.3 eV, below which the response to a field may not be converged.", "The electrons' response keeps r²SCAN's own gap, which is about 0.2 eV on its k-mesh, though a mesh can miss the band edges. The cell is clamped, as above its acoustic resonances, so the part that a piezoelectric strain adds is left out.", "r in pm/V, with its electrons' and its ions' parts in brackets, and x, y and z along a, b and c: r₄₁ = −7.55 (−11.1, +3.55), and symmetry gives the rest.", "The largest coefficient for any polarisation of the light and direction of the field is 8.72 pm/V, for light polarised along [111] and a field along [111]. The clamped permittivity along that field is 15.4.", "Of that coefficient, taken as positive, the electrons give +12.8 pm/V and the ions −4.10. The ions' largest part comes from the vibration at 161 cm⁻¹ (−4.10 pm/V, with its kinetic energy 76% on Zn and 24% on Po).", "The electrons' refractive index n at low frequency is 3.530. A field E changes the refractive index n by −n³rE/2.", "The product n³r reaches 383 pm/V, for about the same light and field as r.", "The ratio of n³r to the clamped permittivity along the field reaches 24.8 pm/V, for about the same light and field as r.", "Spin–orbit coupling, which this response leaves out, closes the crystal's calculated gap, and if it closes the real one these values don't hold."]}, "run_times": {"this_property": ["r²SCAN DFPT Raman tensors and χ⁽²⁾ with their ground state (2 atoms, 5×5×5 k-mesh, 8×8×8 non-uniform k-mesh for the field's response in a reduced basis): 78 s on 16 vCPUs (AMD EPYC).", "r²SCAN+rVV10 finite-difference Γ-point phonons with their ground state (2 atoms, 9×9×9 k-mesh): 26 s on 4 vCPUs (AMD EPYC 9R45).", "r²SCAN DFPT permittivity and Born charges with their ground state (2 atoms, 9×9×9 k-mesh, 12×12×12 non-uniform k-mesh for the field's response in a reduced basis): 1.7 min on 4 vCPUs (Intel Xeon 6975P-C).", "Together these used 29 vCPU-minutes."]}}